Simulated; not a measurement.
{"step": "HCOOH* → HCOO* + H*", "covered_by": "C2H5*, 8 in the cell, or 5.9 a nm²", "face": "Ru(10-15)", "about": "Part of a network of reactions for the thermal atomic layer deposition of Ru on itself. The slab was cut from the crystal at rev-vdW-DF2's lattice (a = 2.711, c = 4.276 Å), and is 7.2 Å thick, with its lowest 50% of atoms held. It has narrow (0001) terraces, between steps of both close-packed sorts. In rev-vdW-DF2's tests of this slab with Cl, CO and an adatom, a finer k-mesh than the energies' moved an energy of adsorption by up to 0.01 eV (0.6%), a wider cell (where the site was the same) by 0.01 eV (0.6%), and more held layers by 0.13 eV (7.0%), where the percentages are of those energies' mean size.", "method": "Plane-wave PAW DFT in our DFT code. rev-vdW-DF2 made the structures and vibrations, from starts that learned potentials proposed, and r²SCAN+rVV10, optB88-vdW and RPBE are single points on those structures. optB88-vdW is close kin to rev-vdW-DF2, so their agreement shows little. RPBE has no dispersion, so it binds large fragments too weakly, to the slab and to each other. A star marks what is adsorbed. Energies are electronic, with no zero-point energy unless they say so. PET-MAD ran with D3 dispersion. The slab is Ru80, with its lowest 40 atoms held, in a cell of 1.35 nm² by 25 Å, with a dipole correction. Its k-mesh is 2×2 shifted for structures and 3×3 for energies, which are extrapolated from a Gaussian smearing of 0.2 eV. Each energy had a search for lower electronic states. rev-vdW-DF2's also tested for a magnet, and the other methods have spin only where it found one. In a bond or a structure the slab's atoms are marked (s) and the layer's (l), and z is from the slab's highest atom under the layer alone. Atoms count as bonded within 1.22 times the sum of their covalent radii plus 0.1 Å, and hollows of different stacking aren't told apart. Wavenumbers are with the slab held still, so by the reduced mass the stretch of a bond to one of its atoms is too low, by up to about half where that atom is much the lighter. The layer is held still too, so the stretch of a heavy atom's bond to one of its light atoms can be several times too low. The layer's copies are spectators, and whatever the equation names is added to them. Every structure has that same count, which stay whole on the slab but are arranged anew, and its energy is taken against the layer alone, as its own search arranged it, which needn't be the lowest way. What is added can squeeze the spectators into the rest of a small cell, which can cost more than on a wide face at this coverage. Only a metal atom that is added, bare or in a complex, may bond to spectators, and not if one of its ligands is their like. Any other bond to one counts as another species, and so as another step. Whether such a layer would form, or last at a process's temperature, isn't tested here. Each reactant and product is at its lowest found, in a cell of its own with the whole layer.", "the_layer_alone_in_rev-vdW-DF2": {"copies_by_their_bonds": {"C to 2 Ru; H to 1 Ru": 3, "C to 1 Ru": 2, "C to 3 Ru; H to 1 Ru (×2)": 1, "C to 2 Ru": 1, "C to 3 Ru": 1}}, "search": "The learned potential PET-MAD began 18 scans and 40 guesses with the bonds half made, tried tops in 64 further arrangements of the spectators, and refined the lowest. DFT tried 3 of its lowest paths, and a lower one may exist. Moves between sites, of the spectators too, are taken to be faster than the step.", "known_errors": ["Against 15 barriers of small molecules on Ru, Rh, Ir and NiAl, derived from measurements (three are those of functionals that match molecular beams, one of them RPBE), the mean absolute error was 0.41 eV (46% of the mean size) in rev-vdW-DF2, 0.50 (55%) in r²SCAN+rVV10, 0.35 (39%) in optB88-vdW and 0.16 (18%) in RPBE. On average rev-vdW-DF2 put the 7 from the gas 0.56 eV (77%) too low, the 5 splittings on the surface 0.29 eV (31%) too low and the 3 recombinations 0.28 eV (22%) too high. In rev-vdW-DF2, 29 differences between them of over 0.2 eV (0.87 on average) were 58% off, and 86% had the right sign. So rev-vdW-DF2 missed our pass mark (0.2 eV and 25%, with differences under 50% off and 85% right in sign). RPBE met it. Trends between faces are barely tested. No measured case had a halogen, a precursor or a large ligand, or was on Mo or a silicide.", "That check is of clean faces. Among spectators only two values were checked, water's binding among O on Ru and CO's barrier to burning among O on Rh (with 0.44 of a layer, against the measured 0.5), and the mean absolute error was 0.18 eV (20% of the mean size) in rev-vdW-DF2, 0.33 (37%) in r²SCAN+rVV10, 0.18 (21%) in optB88-vdW and 0.27 (30%) in RPBE. These are too few for a pass.", "A lower arrangement may exist. A fragment that is no step's reactant has seldom had such a start.", "Of 161 random states and tops on covered faces, a search twice as long from another seed found one lower by over 0.1 eV for 29 (18%), by 1.12 eV at most, and only a higher one for 25. It found one for 1 of the 2 that had none.", "In 14 random cases with no spin in the narrower cells, VASP's r²SCAN+rVV10 gave the saddles' heights over their two ends within 0.008 eV of this program's on average (1.0% of their mean size), and 0.04 eV at worst."], "outcome": "The top is a saddle that was converged on DFT's forces, with a negative curvature along its mode. DFT relaxations from its two sides gave the structures before and after it. Those could stop at 0.05 eV/Å, so either may be a shelf and no true minimum.", "top_above_the_reactants_eV": {"covered": {"rev-vdW-DF2": 0.23, "r²SCAN+rVV10": 0.25, "optB88-vdW": 0.24, "RPBE": 0.31, "range": "0.08 eV, 31% of their mean size (0.02 eV without RPBE)"}, "clean": {"rev-vdW-DF2": 0.47, "r²SCAN+rVV10": 0.6, "optB88-vdW": 0.44, "RPBE": 0.38}}, "top_above_the_free_molecule_eV": {"covered": {"rev-vdW-DF2": -0.25, "r²SCAN+rVV10": -0.44, "optB88-vdW": -0.24, "RPBE": 1.18, "range": "1.62 eV, 307% of their mean size (0.20 eV without RPBE)", "signs": "differ, but only by RPBE's"}, "clean": {"rev-vdW-DF2": -0.83, "r²SCAN+rVV10": -1.0, "optB88-vdW": -0.85, "RPBE": -0.14}}, "top_above_the_products_eV": {"covered": {"rev-vdW-DF2": 1.4, "r²SCAN+rVV10": 1.63, "optB88-vdW": 1.31, "RPBE": 1.13, "range": "0.50 eV, 37% of their mean size (0.32 eV without RPBE)"}, "clean": {"rev-vdW-DF2": 1.73, "r²SCAN+rVV10": 1.92, "optB88-vdW": 1.74, "RPBE": 1.72}}, "reaction_energy_eV": {"covered": {"rev-vdW-DF2": -1.17, "r²SCAN+rVV10": -1.38, "optB88-vdW": -1.07, "RPBE": -0.82, "range": "0.56 eV, 50% of their mean size (0.31 eV without RPBE)", "signs": "agree"}, "clean": {"rev-vdW-DF2": -1.26, "r²SCAN+rVV10": -1.32, "optB88-vdW": -1.31, "RPBE": -1.34}}, "rise_of_the_top_from_the_clean_face_eV": {"rev-vdW-DF2": 0.59, "r²SCAN+rVV10": 0.56, "optB88-vdW": 0.61, "RPBE": 1.32, "range": "0.76 eV, 99% of their mean size (0.05 eV without RPBE)", "signs": "agree"}, "rates": {"about": "By transition-state theory, at kT/h over the highest in free energy of the top and the two sides, with no tunnelling, diffusion or count of equivalent paths. Where two fragments meet, a constant is per site, and is to be multiplied by both coverages. The adsorbate's atoms vibrate harmonically on a rigid slab, with imaginary modes and those under 50 cm⁻¹ raised to that, which understates the entropy of what is loosely bound. They leave out the layer's own vibrations and the entropy of its arrangements.", "°C": [200, 300, 400], "forward": {"rev-vdW-DF2_zero_point_change_to_the_top_eV": -0.17, "rev-vdW-DF2_prefactor_over_the_top_at_300_°C_per_s": "6.6e+12", "log10_rate_constant_per_s": {"rev-vdW-DF2": [12.2, 12.3, 12.5], "r²SCAN+rVV10": [12.0, 12.2, 12.3], "optB88-vdW": [12.1, 12.3, 12.4], "RPBE": [11.3, 11.6, 11.9], "range": [0.9, 0.7, 0.6], "range_without_RPBE": [0.2, 0.1, 0.2]}}, "backward": {"rev-vdW-DF2_zero_point_change_to_the_top_eV": -0.1, "rev-vdW-DF2_prefactor_over_the_top_at_300_°C_per_s": "3.8e+13", "log10_rate_constant_per_s": {"rev-vdW-DF2": [-0.4, 2.1, 3.9], "r²SCAN+rVV10": [-2.8, 0.1, 2.2], "optB88-vdW": [0.6, 2.9, 4.6], "RPBE": [2.4, 4.5, 5.9], "range": [5.2, 4.4, 3.7], "range_without_RPBE": [3.4, 2.8, 2.4]}}, "from_the_gas": {"about": "Of an ideal gas that is trapped at every collision, and then either leaves or takes this step, on 15 sites a nm². It assumes a free way to where the path begins, which may be a ready hole in the layer, so the real chance may be orders of magnitude lower.", "collisions_per_site_and_s_at_10_Pa": [12000.0, 11000.0, 10000.0], "log10_chance_per_collision_if_the_way_in_is_free": {"rev-vdW-DF2": [-0.3, -0.7, -1.0], "r²SCAN+rVV10": [0.0, 0.0, -0.1], "optB88-vdW": [-0.4, -0.8, -1.1], "RPBE": [-15.2, -13.2, -11.7], "range": [15.2, 13.2, 11.6], "range_without_RPBE": [0.4, 0.8, 1.0]}}}, "in_rev-vdW-DF2": {"apart": {"HCOOH*": "O to 1 Ru", "H*": "H to 2 Ru", "HCOO*": "O to 1 Ru (×2)"}, "along_the_path": {"before": {"eV_against_the_top_on_the_structures_mesh": -0.22, "parting_O4–H5_Å": 1.03, "bonded": "O to 1 Ru"}, "top": {"eV_against_the_top_on_the_structures_mesh": 0.0, "parting_O4–H5_Å": 1.33, "bonded": "O to 1 Ru"}, "after": {"eV_against_the_top_on_the_structures_mesh": -0.58, "parting_O4–H5_Å": 2.58, "bonded": "O to 1 Ru; H to 2 Ru"}}, "at_the_top": {"bonds_to_the_slab_Å": {"O1–Ru(s)": [2.13]}, "own_bonds_Å": {"O1–C2": 1.26, "C2–H3": 1.11, "C2–O4": 1.27}, "bader_charge_e": -0.38, "bader_charges_e": {"O1": -1.12, "C2": 1.57, "H3": 0.07, "O4": -1.09, "H5": 0.21}, "work_function_eV": {"the_layer_alone": 3.86, "with_it": 3.71}, "wavenumbers_cm-1": "1192i 82 92 125 238 312 315 678 716 918 966 1293 1315 1550 2942", "to_the_nearest_spectators_Å": ["O4–H(l) 2.36", "O4–H(l) 2.53", "O1–H(l) 2.69"], "structure_Å": "O1 0.00 0.00 1.83; C2 -1.06 -0.42 2.37; H3 -1.08 -0.52 3.47; O4 -2.13 -0.73 1.75; H5 -1.90 -0.50 0.46; Ru(s) -0.11 0.13 -0.29; H(l) -4.13 -1.67 0.93; H(l) -2.29 1.75 1.29; H(l) 1.47 -2.10 2.67"}}, "notes": ["In RPBE the reactant lies above the free molecule at this structure, so barriers and rates from that state mean little there."], "doubts": ["The barrier to getting through the layer from the gas has no estimate here, and may be what limits this step.", "Some of these results are doubtful; see the notes after them."], "notes_on_the_results": {"doubts": ["In rev-vdW-DF2 1 of 5 starts of HCOOH* on the clean face didn't stay as they were. The lowest of those became COOH* + H*, 0.36 eV below the given state, which may be short-lived."]}, "run_times": ["a search for a fragment's layers with the learned potential PET-MAD (178 atoms): 8,970 s on 16 vCPUs (AMD EPYC).", "anneals by molecular dynamics, and relaxations with a learned potential, and not DFT (136 atoms): 132 s on one shared H100.", "relaxations with a learned potential, and not DFT (136 atoms): 3 s on one shared H100.", "rev-vdW-DF2 relaxation of a slab in our DFT code, 5 runs (136 atoms): 249 to 515 s each on 16 vCPUs (AMD EPYC, Intel Xeon).", "rev-vdW-DF2 single point on a slab in our DFT code, with a search for lower electronic states, 3 runs (136 to 141 atoms): 41 to 663 s each on 16 vCPUs (AMD EPYC).", "a search for a fragment's poses with the learned potential PET-MAD (85 atoms): 499 s on 16 vCPUs (AMD EPYC).", "a search for a step's saddles with the learned potential PET-MAD, 2 runs (85 to 141 atoms): 803 to 2,717 s each on 16 vCPUs (Intel Xeon).", "a search for a fragment's poses among spectators with the learned potential PET-MAD (141 atoms): 878 s on 16 vCPUs (AMD EPYC).", "rev-vdW-DF2 search for a saddle and its ends in our DFT code, with the learned potential PET-MAD choosing the steps (141 atoms): 2,888 s on 16 vCPUs (Intel Xeon).", "r²SCAN+rVV10 single point on a slab in our DFT code, with a search for lower electronic states, 2 runs (136 to 141 atoms): 219 to 371 s each on 16 vCPUs (AMD EPYC, Intel Xeon).", "optB88-vdW single point on a slab in our DFT code, with a search for lower electronic states, 2 runs (136 to 141 atoms): 66 to 296 s each on 16 vCPUs (AMD EPYC, Intel Xeon).", "RPBE single point on a slab in our DFT code, with a search for lower electronic states, 2 runs (136 to 141 atoms): 96 to 147 s each on 16 vCPUs (AMD EPYC, Intel Xeon).", "rev-vdW-DF2 force constants of an adsorbate by finite differences in our DFT code (141 atoms): 706 s on 16 vCPUs (AMD EPYC)."]}